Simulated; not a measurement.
{"material": "amorphous Si₀.₉Al₀.₁O₀.₇₈N₀.₇₈ on 4H-SiC", "family": "amorphous insulators on GaN and silicon carbide", "design": {"channel": "4H-SiC", "host": "Si", "guest": "Al", "share": 0.1, "nitrogen": 0.5}, "what": "one periodic stack of amorphous Si₀.₉Al₀.₁O₀.₇₈N₀.₇₈ and 4H-SiC(0001), with two interfaces", "formula": "Al5C120H24N43O43Si164", "method": "Quenched from the melt with the learned potential PET-MAD, and partly relaxed in r²SCAN with the channel's inner planes held. The barriers use this stack's line-up, HSE06 edges for the channel, and dielectric-dependent PBE0 edges for the vibrating glass. The channel is two mirrored halves, whose backs are capped with hydrogen and face each other across a gap.", "check_against_measurements": {"summary": "Barriers for holes were compared with 18 photoemission values from three groups, mostly of simple oxides on GaN. A change of insulator within one group's values was 0.63 eV off, against 1.03 eV for predicting no change, but among the metal oxides alone it was hardly better than predicting no change. Barriers for electrons failed the same check (1.6 eV off, no better than no change), and oxynitrides, the interface's own dipole and the other properties are unchecked.", "properties": {"barrier for holes": {"bar": "missed, with an error in a change of 0.63 eV, where 0.5 was allowed and predicting no change gives 1.03", "least_change_taken_as_resolved": "0.65 eV"}}, "failed": {"barrier for electrons": "an error in a change of 1.63 eV, against a bar of 0.50 and 1.60 for predicting no change"}}, "known_limit": "Against 12 measured cases on GaN and SiC, ten of this method's conduction edges were within about 0.8 eV, as often high as low. MgO's was about 3 eV too low, and that of an oxide of Al and Ti 1.5 eV too high. So a change in the barrier for electrons between insulators was no better than predicting none.", "caveats": ["By our own rule, a cell is partly crystallised if its cations' strongest Bragg peak is over half a perfect crystal's. Glassy ones have 0.15 to 0.4 of it, and some lie between.", "The hybrid's gaps of these glasses can miss those of real films by about 2 eV either way. Silica's is 9.9 eV against a measured 8.9 (Afanas'ev and Stesmans, 2000), and MgO's barriers on GaN are 2.3 eV for holes and 0.1 for electrons, against a measured 1.2 and 2.8 (Supardan and colleagues, 2019)."], "against_photoemission": "This very pair wasn't compared. In the check's SiO₂ on 4H-SiC, the insulator's conduction edge over the channel's valence edge is 0.13 eV above one group's measured value, and the barrier for holes is 0.88 eV above one group's measured value. Nitrogen moves the valence edge, and this design may miss by another amount.", "quench_ps": 13.8, "partly_crystallised": false, "strongest_bragg_peak_of_the_cations": 0.176, "barriers_ev": {"electrons": 0.618, "holes": 2.512}, "r2scan_gap_at_one_k_point_ev": 2.621, "largest_force_left_ev_angstrom": 0.124, "structure_from_learned_potential": {"lattice_angstrom": [[9.228, 5.328, 0.0], [-9.228, 5.328, 0.0], [0.0, 0.0, 46.317]], "sites_fractional": [["Si", 0.9949, 0.4964, 0.5921], ["Si", 0.158, 0.8218, 0.5943], ["Si", 0.0022, 0.0017, 0.5891], ["Si", 0.1611, 0.3347, 0.5885], ["Si", 0.3283, 0.6664, 0.5933], ["Si", 0.3298, 0.1703, 0.5915], ["Si", 0.495, 0.5028, 0.5927], ["Si", 0.6552, 0.8264, 0.5941], ["Si", 0.5038, 0.0061, 0.5951], ["Si", 0.6626, 0.3376, 0.5908], ["Si", 0.8289, 0.6698, 0.5894], ["Si", 0.825, 0.1687, 0.5946], ["C", 0.1635, 0.6622, 0.5785], ["C", 0.3296, 0.9975, 0.5817], ["C", 0.1659, 0.1694, 0.5756], ["C", 0.3312, 0.5031, 0.5781], ["C", 0.4955, 0.835, 0.5797], ["C", 0.4964, 0.3366, 0.578], ["C", 0.6604, 0.6667, 0.578], ["C", 0.8265, 0.9978, 0.5813], ["C", 0.6627, 0.169, 0.5781], ["C", 0.8319, 0.5022, 0.5778], ["C", 1.0, 0.8331, 0.5773], ["C", 0.9915, 0.33, 0.5777], ["Si", 0.1664, 0.6658, 0.5377], ["Si", 0.3327, 0.999, 0.5389], ["Si", 0.1671, 0.1672, 0.5362], ["Si", 0.3336, 0.5012, 0.5373], ["Si", 0.4991, 0.8339, 0.5383], ["Si", 0.4994, 0.3342, 0.5373], ["Si", 0.665, 0.6667, 0.5373], ["Si", 0.831, 0.9996, 0.5385], ["Si", 0.6659, 0.1667, 0.5378], ["Si", 0.8335, 0.5001, 0.5372], ["Si", 0.001, 0.8333, 0.537], ["Si", 0.9975, 0.3323, 0.5373], ["C", 0.1667, 0.5, 0.5238], ["C", 0.3333, 0.8333, 0.5238], ["C", 0.1667, 1.0, 0.5238], ["C", 0.3333, 0.3333, 0.5238], ["C", 0.5, 0.6667, 0.5238], ["C", 0.5, 0.1667, 0.5238], ["C", 0.6667, 0.5, 0.5238], ["C", 0.8333, 0.8333, 0.5238], ["C", 0.6667, 1.0, 0.5238], ["C", 0.8333, 0.3333, 0.5238], ["C", 0.0, 0.6667, 0.5238], ["C", 0.0, 0.1667, 0.5238], ["Si", 0.1667, 0.5, 0.4829], ["Si", 0.3333, 0.8333, 0.4829], ["Si", 0.1667, 1.0, 0.4829], ["Si", 0.3333, 0.3333, 0.4829], ["Si", 0.5, 0.6667, 0.4829], ["Si", 0.5, 0.1667, 0.4829], ["Si", 0.6667, 0.5, 0.4829], ["Si", 0.8333, 0.8333, 0.4829], ["Si", 0.6667, 1.0, 0.4829], ["Si", 0.8333, 0.3333, 0.4829], ["Si", 0.0, 0.6667, 0.4829], ["Si", 0.0, 0.1667, 0.4829], ["C", 0.1667, 0.6667, 0.4693], ["C", 0.3333, 0.0, 0.4693], ["C", 0.1667, 0.1667, 0.4693], ["C", 0.3333, 0.5, 0.4693], ["C", 0.5, 0.8333, 0.4693], ["C", 0.5, 0.3333, 0.4693], ["C", 0.6667, 0.6667, 0.4693], ["C", 0.8333, 0.0, 0.4693], ["C", 0.6667, 0.1667, 0.4693], ["C", 0.8333, 0.5, 0.4693], ["C", 0.0, 0.8333, 0.4693], ["C", 0.0, 0.3333, 0.4693], ["Si", 0.1667, 0.6667, 0.4286], ["Si", 0.3333, 0.0, 0.4286], ["Si", 0.1667, 0.1667, 0.4286], ["Si", 0.3333, 0.5, 0.4286], ["Si", 0.5, 0.8333, 0.4286], ["Si", 0.5, 0.3333, 0.4286], ["Si", 0.6667, 0.6667, 0.4286], ["Si", 0.8333, 0.0, 0.4286], ["Si", 0.6667, 0.1667, 0.4286], ["Si", 0.8333, 0.5, 0.4286], ["Si", 0.0, 0.8333, 0.4286], ["Si", 0.0, 0.3333, 0.4286], ["C", 1.0, 0.5, 0.4151], ["C", 0.1667, 0.8333, 0.4151], ["C", 0.0, 0.0, 0.4151], ["C", 0.1667, 0.3333, 0.4151], ["C", 0.3333, 0.6667, 0.4151], ["C", 0.3333, 0.1667, 0.4151], ["C", 0.5, 0.5, 0.4151], ["C", 0.6667, 0.8333, 0.4151], ["C", 0.5, 1.0, 0.4151], ["C", 0.6667, 0.3333, 0.4151], ["C", 0.8333, 0.6667, 0.4151], ["C", 0.8333, 0.1667, 0.4151], ["Si", 1.0, 0.5, 0.3742], ["Si", 0.1667, 0.8333, 0.3742], ["Si", 0.0, 0.0, 0.3742], ["Si", 0.1667, 0.3333, 0.3742], ["Si", 0.3333, 0.6667, 0.3742], ["Si", 0.3333, 0.1667, 0.3742], ["Si", 0.5, 0.5, 0.3742], ["Si", 0.6667, 0.8333, 0.3742], ["Si", 0.5, 1.0, 0.3742], ["Si", 0.6667, 0.3333, 0.3742], ["Si", 0.8333, 0.6667, 0.3742], ["Si", 0.8333, 0.1667, 0.3742], ["C", 0.1667, 0.6667, 0.3606], ["C", 0.3333, 0.0, 0.3606], ["C", 0.1667, 0.1667, 0.3606], ["C", 0.3333, 0.5, 0.3606], ["C", 0.5, 0.8333, 0.3606], ["C", 0.5, 0.3333, 0.3606], ["C", 0.6667, 0.6667, 0.3606], ["C", 0.8333, 0.0, 0.3606], ["C", 0.6667, 0.1667, 0.3606], ["C", 0.8333, 0.5, 0.3606], ["C", 0.0, 0.8333, 0.3606], ["C", 0.0, 0.3333, 0.3606], ["H", 0.1667, 0.6667, 0.3375], ["H", 0.3333, 0.0, 0.3375], ["H", 0.1667, 0.1667, 0.3375], ["H", 0.3333, 0.5, 0.3375], ["H", 0.5, 0.8333, 0.3375], ["H", 0.5, 0.3333, 0.3375], ["H", 0.6667, 0.6667, 0.3375], ["H", 0.8333, 0.0, 0.3375], ["H", 0.6667, 0.1667, 0.3375], ["H", 0.8333, 0.5, 0.3375], ["H", 0.0, 0.8333, 0.3375], ["H", 0.0, 0.3333, 0.3375], ["Si", 0.0025, 0.5132, 0.9998], ["Si", 0.1751, 0.8383, 0.9964], ["Si", 0.9994, 0.0095, 0.9956], ["Si", 0.1727, 0.3406, 0.9996], ["Si", 0.3345, 0.6709, 0.0026], ["Si", 0.3358, 0.1726, 0.0012], ["Si", 0.5029, 0.5045, 1.0], ["Si", 0.6631, 0.8341, 0.9995], ["Si", 0.5063, 0.0037, 0.0036], ["Si", 0.6674, 0.3316, 0.001], ["Si", 0.8308, 0.6673, 0.9998], ["Si", 0.8346, 0.1739, 0.9966], ["C", 0.169, 0.6736, 0.014], ["C", 0.3361, 0.0055, 0.0131], ["C", 0.1665, 0.1702, 0.013], ["C", 0.3355, 0.503, 0.0141], ["C", 0.5014, 0.8349, 0.0162], ["C", 0.5021, 0.3367, 0.0137], ["C", 0.6673, 0.6705, 0.014], ["C", 0.8341, 0.0057, 0.0108], ["C", 0.6733, 0.1704, 0.0148], ["C", 0.8328, 0.5014, 0.0143], ["C", 0.0046, 0.8405, 0.0102], ["C", 0.0034, 0.3403, 0.011], ["Si", 0.1665, 0.6684, 0.0544], ["Si", 0.3328, 0.0005, 0.0542], ["Si", 0.1659, 0.1666, 0.054], ["Si", 0.3336, 0.5003, 0.0546], ["Si", 0.5006, 0.8332, 0.0555], ["Si", 0.5005, 0.334, 0.0545], ["Si", 0.6666, 0.6674, 0.0543], ["Si", 0.8338, 0.0012, 0.0531], ["Si", 0.669, 0.1674, 0.0549], ["Si", 0.8333, 0.5003, 0.0545], ["Si", 0.0013, 0.8355, 0.0527], ["Si", 0.0003, 0.3344, 0.0534], ["C", 0.1667, 0.5, 0.0678], ["C", 0.3333, 0.8333, 0.0678], ["C", 0.1667, 1.0, 0.0678], ["C", 0.3333, 0.3333, 0.0678], ["C", 0.5, 0.6667, 0.0678], ["C", 0.5, 0.1667, 0.0678], ["C", 0.6667, 0.5, 0.0678], ["C", 0.8333, 0.8333, 0.0678], ["C", 0.6667, 1.0, 0.0678], ["C", 0.8333, 0.3333, 0.0678], ["C", 0.0, 0.6667, 0.0678], ["C", 0.0, 0.1667, 0.0678], ["Si", 0.1667, 0.5, 0.1087], ["Si", 0.3333, 0.8333, 0.1087], ["Si", 0.1667, 1.0, 0.1087], ["Si", 0.3333, 0.3333, 0.1087], ["Si", 0.5, 0.6667, 0.1087], ["Si", 0.5, 0.1667, 0.1087], ["Si", 0.6667, 0.5, 0.1087], ["Si", 0.8333, 0.8333, 0.1087], ["Si", 0.6667, 1.0, 0.1087], ["Si", 0.8333, 0.3333, 0.1087], ["Si", 0.0, 0.6667, 0.1087], ["Si", 0.0, 0.1667, 0.1087], ["C", 0.1667, 0.6667, 0.1223], ["C", 0.3333, 0.0, 0.1223], ["C", 0.1667, 0.1667, 0.1223], ["C", 0.3333, 0.5, 0.1223], ["C", 0.5, 0.8333, 0.1223], ["C", 0.5, 0.3333, 0.1223], ["C", 0.6667, 0.6667, 0.1223], ["C", 0.8333, 0.0, 0.1223], ["C", 0.6667, 0.1667, 0.1223], ["C", 0.8333, 0.5, 0.1223], ["C", 0.0, 0.8333, 0.1223], ["C", 0.0, 0.3333, 0.1223], ["Si", 0.1667, 0.6667, 0.1631], ["Si", 0.3333, 0.0, 0.1631], ["Si", 0.1667, 0.1667, 0.1631], ["Si", 0.3333, 0.5, 0.1631], ["Si", 0.5, 0.8333, 0.1631], ["Si", 0.5, 0.3333, 0.1631], ["Si", 0.6667, 0.6667, 0.1631], ["Si", 0.8333, 0.0, 0.1631], ["Si", 0.6667, 0.1667, 0.1631], ["Si", 0.8333, 0.5, 0.1631], ["Si", 0.0, 0.8333, 0.1631], ["Si", 0.0, 0.3333, 0.1631], ["C", 1.0, 0.5, 0.1766], ["C", 0.1667, 0.8333, 0.1766], ["C", 0.0, 0.0, 0.1766], ["C", 0.1667, 0.3333, 0.1766], ["C", 0.3333, 0.6667, 0.1766], ["C", 0.3333, 0.1667, 0.1766], ["C", 0.5, 0.5, 0.1766], ["C", 0.6667, 0.8333, 0.1766], ["C", 0.5, 1.0, 0.1766], ["C", 0.6667, 0.3333, 0.1766], ["C", 0.8333, 0.6667, 0.1766], ["C", 0.8333, 0.1667, 0.1766], ["Si", 1.0, 0.5, 0.2174], ["Si", 0.1667, 0.8333, 0.2174], ["Si", 0.0, 0.0, 0.2174], ["Si", 0.1667, 0.3333, 0.2174], ["Si", 0.3333, 0.6667, 0.2174], ["Si", 0.3333, 0.1667, 0.2174], ["Si", 0.5, 0.5, 0.2174], ["Si", 0.6667, 0.8333, 0.2174], ["Si", 0.5, 1.0, 0.2174], ["Si", 0.6667, 0.3333, 0.2174], ["Si", 0.8333, 0.6667, 0.2174], ["Si", 0.8333, 0.1667, 0.2174], ["C", 0.1667, 0.6667, 0.2311], ["C", 0.3333, 0.0, 0.2311], ["C", 0.1667, 0.1667, 0.2311], ["C", 0.3333, 0.5, 0.2311], ["C", 0.5, 0.8333, 0.2311], ["C", 0.5, 0.3333, 0.2311], ["C", 0.6667, 0.6667, 0.2311], ["C", 0.8333, 0.0, 0.2311], ["C", 0.6667, 0.1667, 0.2311], ["C", 0.8333, 0.5, 0.2311], ["C", 0.0, 0.8333, 0.2311], ["C", 0.0, 0.3333, 0.2311], ["H", 0.1667, 0.6667, 0.2542], ["H", 0.3333, 0.0, 0.2542], ["H", 0.1667, 0.1667, 0.2542], ["H", 0.3333, 0.5, 0.2542], ["H", 0.5, 0.8333, 0.2542], ["H", 0.5, 0.3333, 0.2542], ["H", 0.6667, 0.6667, 0.2542], ["H", 0.8333, 0.0, 0.2542], ["H", 0.6667, 0.1667, 0.2542], ["H", 0.8333, 0.5, 0.2542], ["H", 0.0, 0.8333, 0.2542], ["H", 0.0, 0.3333, 0.2542], ["N", 0.4885, 0.9587, 0.6829], ["N", 0.9677, 0.2664, 0.7105], ["O", 0.7166, 0.2414, 0.8549], ["O", 0.6724, 0.687, 0.9107], ["Si", 0.5695, 0.9728, 0.9023], ["Al", 0.8498, 0.5444, 0.892], ["Si", 0.4364, 0.0766, 0.7998], ["N", 0.7682, 0.5348, 0.7736], ["Si", 0.9257, 0.5539, 0.7888], ["Si", 0.4785, 0.3447, 0.7082], ["Si", 0.2907, 0.0258, 0.7433], ["O", 0.4908, 0.3177, 0.6752], ["Si", 0.3112, 0.9001, 0.688], ["Si", 0.087, 0.9062, 0.7961], ["Si", 0.4411, 0.5964, 0.7189], ["N", 0.429, 0.8587, 0.9226], ["O", 0.9598, 0.4836, 0.7149], ["Si", 0.5693, 0.1795, 0.8812], ["N", 0.6305, 0.1535, 0.9131], ["O", 0.1709, 0.733, 0.6829], ["Si", 0.6082, 0.5598, 0.8549], ["O", 0.9855, 0.8465, 0.6695], ["N", 0.7399, 0.2674, 0.6767], ["Si", 0.9652, 0.8925, 0.7376], ["Si", 0.3577, 0.3123, 0.8816], ["Si", 0.5819, 0.8789, 0.6965], ["Si", 0.6567, 0.4289, 0.8008], ["N", 0.0002, 0.2249, 0.9053], ["O", 0.197, 0.3439, 0.9634], ["O", 0.7699, 0.0208, 0.8355], ["Si", 0.1616, 0.1862, 0.6366], ["O", 0.5923, 0.5039, 0.8207], ["N", 0.9954, 0.3183, 0.8378], ["Si", 0.9671, 0.1613, 0.9383], ["O", 0.0036, 0.5511, 0.9656], ["N", 0.0942, 0.1562, 0.6701], ["Si", 0.7425, 0.2697, 0.9398], ["O", 0.8129, 0.4351, 0.816], ["N", 0.017, 0.0463, 0.957], ["O", 0.1904, 0.4818, 0.8774], ["Si", 0.1525, 0.6119, 0.6476], ["Al", 0.1775, 0.0203, 0.9463], ["O", 0.8346, 0.9018, 0.7528], ["N", 0.1237, 0.9623, 0.7597], ["Si", 0.2171, 0.7691, 0.8111], ["Si", 0.6614, 0.0855, 0.6576], ["N", 0.5931, 0.6406, 0.7447], ["Si", 0.6439, 0.0568, 0.8425], ["O", 0.2016, 0.4059, 0.7889], ["O", 0.2291, 0.7012, 0.8414], ["N", 0.9873, 0.4821, 0.6296], ["N", 0.6593, 0.3533, 0.628], ["N", 0.2621, 0.9581, 0.8115], ["Al", 0.6559, 0.6625, 0.9474], ["O", 0.6936, 0.933, 0.8967], ["N", 0.1248, 0.7658, 0.6303], ["O", 0.9276, 0.1554, 0.79], ["O", 0.2539, 0.0158, 0.6834], ["O", 0.7072, 0.2417, 0.7372], ["Si", 0.4781, 0.6529, 0.6464], ["Si", 0.6598, 0.8161, 0.7568], ["Si", 0.1505, 0.6078, 0.8716], ["N", 0.7511, 0.0114, 0.6833], ["Si", 0.2525, 0.8406, 0.9237], ["N", 0.9253, 0.9074, 0.8818], ["O", 0.3263, 0.1877, 0.9639], ["O", 0.6555, 0.2949, 0.9667], ["N", 0.3207, 0.6523, 0.6318], ["O", 0.6774, 0.875, 0.7904], ["O", 0.1527, 0.3215, 0.6236], ["O", 0.2821, 0.8837, 0.725], ["N", 0.6324, 0.8131, 0.9627], ["O", 0.0439, 0.0251, 0.6232], ["Si", 0.5005, 0.3495, 0.6411], ["N", 0.5493, 0.8501, 0.7345], ["N", 0.5405, 0.2603, 0.7881], ["Si", 0.8224, 0.3002, 0.7092], ["O", 0.7075, 0.5039, 0.8691], ["O", 0.6154, 0.7934, 0.6295], ["N", 0.2052, 0.9674, 0.9095], ["O", 0.9596, 0.9395, 0.8076], ["N", 0.431, 0.026, 0.7642], ["Al", 0.3904, 0.8417, 0.7518], ["Si", 0.901, 0.5883, 0.9441], ["Si", 0.1993, 0.5404, 0.7702], ["N", 0.014, 0.4614, 0.7807], ["Si", 0.8369, 0.9932, 0.8051], ["N", 0.0089, 0.0137, 0.7118], ["O", 0.3875, 0.4269, 0.7115], ["O", 0.1937, 0.7116, 0.899], ["Si", 0.5547, 0.2055, 0.7523], ["N", 0.8167, 0.4319, 0.9238], ["O", 0.4487, 0.4722, 0.8686], ["Si", 0.815, 0.3505, 0.6435], ["O", 0.8314, 0.6942, 0.6241], ["N", 0.5189, 0.0043, 0.8688], ["O", 0.6659, 0.7312, 0.8565], ["O", 0.3362, 0.3161, 0.9163], ["O", 0.8904, 0.5848, 0.668], ["N", 0.0401, 0.7244, 0.8007], ["Si", 0.9411, 0.1116, 0.6929], ["N", 0.8059, 0.6463, 0.9641], ["Si", 0.3465, 0.3505, 0.9502], ["Si", 0.0889, 0.3047, 0.875], ["Si", 0.1038, 0.4501, 0.7078], ["O", 0.1502, 0.4988, 0.675], ["N", 0.9551, 0.7018, 0.915], ["O", 0.2001, 0.2445, 0.8661], ["Si", 0.0313, 0.3235, 0.8011], ["N", 0.8056, 0.1877, 0.6314], ["N", 0.8437, 0.1932, 0.9577], ["N", 0.3317, 0.2061, 0.6284], ["O", 0.3415, 0.69, 0.9676], ["N", 0.4943, 0.4934, 0.9627], ["Si", 0.096, 0.0056, 0.6819], ["N", 0.2509, 0.5509, 0.7329], ["O", 0.5188, 0.9886, 0.9692], ["Si", 0.4868, 0.833, 0.9551], ["O", 0.5568, 0.0457, 0.8134], ["N", 0.1972, 0.8626, 0.9593], ["N", 0.2907, 0.7193, 0.7821], ["Si", 0.727, 0.5901, 0.7414], ["N", 0.9683, 0.5273, 0.866], ["O", 0.5298, 0.0197, 0.6304], ["N", 0.8982, 0.7142, 0.7282], ["O", 0.6445, 0.4464, 0.7208], ["N", 0.4155, 0.1955, 0.7305], ["N", 0.4932, 0.5062, 0.6315], ["Al", 0.979, 0.6519, 0.7002], ["Si", 0.0266, 0.8643, 0.9], ["Si", 0.9609, 0.7235, 0.6456], ["O", 0.4547, 0.232, 0.8754], ["Si", 0.7468, 0.8171, 0.8872], ["Si", 0.8826, 0.3848, 0.8453], ["N", 0.5008, 0.6929, 0.6854]]}, "structure_after_r2scan": {"lattice_angstrom": [[9.228, 5.328, 0.0], [-9.228, 5.328, 0.0], [0.0, 0.0, 46.317]], "sites_fractional": [["Si", 0.9969, 0.4938, 0.592], ["Si", 0.1601, 0.819, 0.5941], ["Si", 0.0034, 0.999, 0.5892], ["Si", 0.1627, 0.3319, 0.5888], ["Si", 0.3311, 0.6638, 0.5931], ["Si", 0.3321, 0.1671, 0.5914], ["Si", 0.4971, 0.4994, 0.5924], ["Si", 0.6574, 0.8241, 0.5938], ["Si", 0.5059, 0.0031, 0.5949], ["Si", 0.6649, 0.3349, 0.5908], ["Si", 0.8311, 0.668, 0.5896], ["Si", 0.8272, 0.1653, 0.5941], ["C", 0.1656, 0.6601, 0.5784], ["C", 0.3314, 0.9951, 0.5818], ["C", 0.1672, 0.167, 0.5758], ["C", 0.3327, 0.5001, 0.5782], ["C", 0.4975, 0.833, 0.5797], ["C", 0.4985, 0.3338, 0.5779], ["C", 0.6626, 0.6643, 0.578], ["C", 0.8284, 0.9953, 0.5812], ["C", 0.6646, 0.1666, 0.5781], ["C", 0.8335, 0.5005, 0.5779], ["C", 0.0014, 0.8311, 0.5774], ["C", 0.9939, 0.3281, 0.5777], ["Si", 0.1668, 0.6653, 0.5376], ["Si", 0.333, 0.9985, 0.5387], ["Si", 0.1673, 0.1668, 0.5362], ["Si", 0.3337, 0.5006, 0.5373], ["Si", 0.4994, 0.8335, 0.5382], ["Si", 0.4997, 0.3337, 0.5372], ["Si", 0.6654, 0.6662, 0.5373], ["Si", 0.8314, 0.999, 0.5383], ["Si", 0.6661, 0.1663, 0.5377], ["Si", 0.8338, 0.4999, 0.5372], ["Si", 0.0012, 0.833, 0.5371], ["Si", 0.998, 0.332, 0.5372], ["C", 0.1667, 0.5, 0.5238], ["C", 0.3333, 0.8333, 0.5238], ["C", 0.1667, 1.0, 0.5238], ["C", 0.3333, 0.3333, 0.5238], ["C", 0.5, 0.6667, 0.5238], ["C", 0.5, 0.1667, 0.5238], ["C", 0.6667, 0.5, 0.5238], ["C", 0.8333, 0.8333, 0.5238], ["C", 0.6667, 1.0, 0.5238], ["C", 0.8333, 0.3333, 0.5238], ["C", 0.0, 0.6667, 0.5238], ["C", 0.0, 0.1667, 0.5238], ["Si", 0.1667, 0.5, 0.4829], ["Si", 0.3333, 0.8333, 0.4829], ["Si", 0.1667, 1.0, 0.4829], ["Si", 0.3333, 0.3333, 0.4829], ["Si", 0.5, 0.6667, 0.4829], ["Si", 0.5, 0.1667, 0.4829], ["Si", 0.6667, 0.5, 0.4829], ["Si", 0.8333, 0.8333, 0.4829], ["Si", 0.6667, 1.0, 0.4829], ["Si", 0.8333, 0.3333, 0.4829], ["Si", 0.0, 0.6667, 0.4829], ["Si", 0.0, 0.1667, 0.4829], ["C", 0.1667, 0.6667, 0.4693], ["C", 0.3333, 0.0, 0.4693], ["C", 0.1667, 0.1667, 0.4693], ["C", 0.3333, 0.5, 0.4693], ["C", 0.5, 0.8333, 0.4693], ["C", 0.5, 0.3333, 0.4693], ["C", 0.6667, 0.6667, 0.4693], ["C", 0.8333, 0.0, 0.4693], ["C", 0.6667, 0.1667, 0.4693], ["C", 0.8333, 0.5, 0.4693], ["C", 0.0, 0.8333, 0.4693], ["C", 0.0, 0.3333, 0.4693], ["Si", 0.1667, 0.6667, 0.4286], ["Si", 0.3333, 0.0, 0.4286], ["Si", 0.1667, 0.1667, 0.4286], ["Si", 0.3333, 0.5, 0.4286], ["Si", 0.5, 0.8333, 0.4286], ["Si", 0.5, 0.3333, 0.4286], ["Si", 0.6667, 0.6667, 0.4286], ["Si", 0.8333, 0.0, 0.4286], ["Si", 0.6667, 0.1667, 0.4286], ["Si", 0.8333, 0.5, 0.4286], ["Si", 0.0, 0.8333, 0.4286], ["Si", 0.0, 0.3333, 0.4286], ["C", 1.0, 0.5, 0.4151], ["C", 0.1667, 0.8333, 0.4151], ["C", 0.0, 0.0, 0.4151], ["C", 0.1667, 0.3333, 0.4151], ["C", 0.3333, 0.6667, 0.4151], ["C", 0.3333, 0.1667, 0.4151], ["C", 0.5, 0.5, 0.4151], ["C", 0.6667, 0.8333, 0.4151], ["C", 0.5, 1.0, 0.4151], ["C", 0.6667, 0.3333, 0.4151], ["C", 0.8333, 0.6667, 0.4151], ["C", 0.8333, 0.1667, 0.4151], ["Si", 1.0, 0.5, 0.3742], ["Si", 0.1667, 0.8333, 0.3742], ["Si", 0.0, 0.0, 0.3742], ["Si", 0.1667, 0.3333, 0.3742], ["Si", 0.3333, 0.6667, 0.3742], ["Si", 0.3333, 0.1667, 0.3742], ["Si", 0.5, 0.5, 0.3742], ["Si", 0.6667, 0.8333, 0.3742], ["Si", 0.5, 1.0, 0.3742], ["Si", 0.6667, 0.3333, 0.3742], ["Si", 0.8333, 0.6667, 0.3742], ["Si", 0.8333, 0.1667, 0.3742], ["C", 0.1667, 0.6667, 0.3606], ["C", 0.3333, 0.0, 0.3606], ["C", 0.1667, 0.1667, 0.3606], ["C", 0.3333, 0.5, 0.3606], ["C", 0.5, 0.8333, 0.3606], ["C", 0.5, 0.3333, 0.3606], ["C", 0.6667, 0.6667, 0.3606], ["C", 0.8333, 0.0, 0.3606], ["C", 0.6667, 0.1667, 0.3606], ["C", 0.8333, 0.5, 0.3606], ["C", 0.0, 0.8333, 0.3606], ["C", 0.0, 0.3333, 0.3606], ["H", 0.1667, 0.6667, 0.3375], ["H", 0.3333, 0.0, 0.3375], ["H", 0.1667, 0.1667, 0.3375], ["H", 0.3333, 0.5, 0.3375], ["H", 0.5, 0.8333, 0.3375], ["H", 0.5, 0.3333, 0.3375], ["H", 0.6667, 0.6667, 0.3375], ["H", 0.8333, 0.0, 0.3375], ["H", 0.6667, 0.1667, 0.3375], ["H", 0.8333, 0.5, 0.3375], ["H", 0.0, 0.8333, 0.3375], ["H", 0.0, 0.3333, 0.3375], ["Si", 0.0014, 0.5091, 0.9999], ["Si", 0.1741, 0.8342, 0.9965], ["Si", 0.999, 0.0057, 0.996], ["Si", 0.1722, 0.3376, 0.9995], ["Si", 0.3332, 0.6673, 0.0027], ["Si", 0.3349, 0.1691, 0.0014], ["Si", 0.5016, 0.5005, 1.0], ["Si", 0.6629, 0.8307, 0.9993], ["Si", 0.5052, 0.0005, 0.0032], ["Si", 0.6662, 0.3275, 0.0008], ["Si", 0.8304, 0.6634, 0.9995], ["Si", 0.8341, 0.1701, 0.997], ["C", 0.1679, 0.6698, 0.014], ["C", 0.3355, 0.0024, 0.0129], ["C", 0.166, 0.1675, 0.013], ["C", 0.3349, 0.5005, 0.0141], ["C", 0.5008, 0.8322, 0.016], ["C", 0.5016, 0.3335, 0.0136], ["C", 0.6671, 0.6675, 0.0137], ["C", 0.8333, 0.0022, 0.0109], ["C", 0.6719, 0.167, 0.0147], ["C", 0.8318, 0.4979, 0.0141], ["C", 0.0035, 0.8368, 0.0101], ["C", 0.0029, 0.3374, 0.0109], ["Si", 0.1664, 0.6678, 0.0544], ["Si", 0.3328, 1.0, 0.0542], ["Si", 0.1658, 0.1662, 0.054], ["Si", 0.3335, 0.4999, 0.0546], ["Si", 0.5006, 0.8328, 0.0554], ["Si", 0.5005, 0.3334, 0.0545], ["Si", 0.6664, 0.6667, 0.0542], ["Si", 0.8333, 0.0003, 0.0532], ["Si", 0.6686, 0.1667, 0.0548], ["Si", 0.8329, 0.4994, 0.0544], ["Si", 0.0011, 0.8346, 0.0527], ["Si", 0.0003, 0.3339, 0.0534], ["C", 0.1667, 0.5, 0.0678], ["C", 0.3333, 0.8333, 0.0678], ["C", 0.1667, 1.0, 0.0678], ["C", 0.3333, 0.3333, 0.0678], ["C", 0.5, 0.6667, 0.0678], ["C", 0.5, 0.1667, 0.0678], ["C", 0.6667, 0.5, 0.0678], ["C", 0.8333, 0.8333, 0.0678], ["C", 0.6667, 1.0, 0.0678], ["C", 0.8333, 0.3333, 0.0678], ["C", 0.0, 0.6667, 0.0678], ["C", 0.0, 0.1667, 0.0678], ["Si", 0.1667, 0.5, 0.1087], ["Si", 0.3333, 0.8333, 0.1087], ["Si", 0.1667, 1.0, 0.1087], ["Si", 0.3333, 0.3333, 0.1087], ["Si", 0.5, 0.6667, 0.1087], ["Si", 0.5, 0.1667, 0.1087], ["Si", 0.6667, 0.5, 0.1087], ["Si", 0.8333, 0.8333, 0.1087], ["Si", 0.6667, 1.0, 0.1087], ["Si", 0.8333, 0.3333, 0.1087], ["Si", 0.0, 0.6667, 0.1087], ["Si", 0.0, 0.1667, 0.1087], ["C", 0.1667, 0.6667, 0.1223], ["C", 0.3333, 0.0, 0.1223], ["C", 0.1667, 0.1667, 0.1223], ["C", 0.3333, 0.5, 0.1223], ["C", 0.5, 0.8333, 0.1223], ["C", 0.5, 0.3333, 0.1223], ["C", 0.6667, 0.6667, 0.1223], ["C", 0.8333, 0.0, 0.1223], ["C", 0.6667, 0.1667, 0.1223], ["C", 0.8333, 0.5, 0.1223], ["C", 0.0, 0.8333, 0.1223], ["C", 0.0, 0.3333, 0.1223], ["Si", 0.1667, 0.6667, 0.1631], ["Si", 0.3333, 0.0, 0.1631], ["Si", 0.1667, 0.1667, 0.1631], ["Si", 0.3333, 0.5, 0.1631], ["Si", 0.5, 0.8333, 0.1631], ["Si", 0.5, 0.3333, 0.1631], ["Si", 0.6667, 0.6667, 0.1631], ["Si", 0.8333, 0.0, 0.1631], ["Si", 0.6667, 0.1667, 0.1631], ["Si", 0.8333, 0.5, 0.1631], ["Si", 0.0, 0.8333, 0.1631], ["Si", 0.0, 0.3333, 0.1631], ["C", 1.0, 0.5, 0.1766], ["C", 0.1667, 0.8333, 0.1766], ["C", 0.0, 0.0, 0.1766], ["C", 0.1667, 0.3333, 0.1766], ["C", 0.3333, 0.6667, 0.1766], ["C", 0.3333, 0.1667, 0.1766], ["C", 0.5, 0.5, 0.1766], ["C", 0.6667, 0.8333, 0.1766], ["C", 0.5, 1.0, 0.1766], ["C", 0.6667, 0.3333, 0.1766], ["C", 0.8333, 0.6667, 0.1766], ["C", 0.8333, 0.1667, 0.1766], ["Si", 1.0, 0.5, 0.2174], ["Si", 0.1667, 0.8333, 0.2174], ["Si", 0.0, 0.0, 0.2174], ["Si", 0.1667, 0.3333, 0.2174], ["Si", 0.3333, 0.6667, 0.2174], ["Si", 0.3333, 0.1667, 0.2174], ["Si", 0.5, 0.5, 0.2174], ["Si", 0.6667, 0.8333, 0.2174], ["Si", 0.5, 1.0, 0.2174], ["Si", 0.6667, 0.3333, 0.2174], ["Si", 0.8333, 0.6667, 0.2174], ["Si", 0.8333, 0.1667, 0.2174], ["C", 0.1667, 0.6667, 0.2311], ["C", 0.3333, 0.0, 0.2311], ["C", 0.1667, 0.1667, 0.2311], ["C", 0.3333, 0.5, 0.2311], ["C", 0.5, 0.8333, 0.2311], ["C", 0.5, 0.3333, 0.2311], ["C", 0.6667, 0.6667, 0.2311], ["C", 0.8333, 0.0, 0.2311], ["C", 0.6667, 0.1667, 0.2311], ["C", 0.8333, 0.5, 0.2311], ["C", 0.0, 0.8333, 0.2311], ["C", 0.0, 0.3333, 0.2311], ["H", 0.1667, 0.6667, 0.2542], ["H", 0.3333, 0.0, 0.2542], ["H", 0.1667, 0.1667, 0.2542], ["H", 0.3333, 0.5, 0.2542], ["H", 0.5, 0.8333, 0.2542], ["H", 0.5, 0.3333, 0.2542], ["H", 0.6667, 0.6667, 0.2542], ["H", 0.8333, 0.0, 0.2542], ["H", 0.6667, 0.1667, 0.2542], ["H", 0.8333, 0.5, 0.2542], ["H", 0.0, 0.8333, 0.2542], ["H", 0.0, 0.3333, 0.2542], ["N", 0.4976, 0.9484, 0.6828], ["N", 0.976, 0.2569, 0.7103], ["O", 0.7214, 0.2281, 0.8541], ["O", 0.6683, 0.6711, 0.9101], ["Si", 0.5676, 0.9592, 0.9019], ["Al", 0.8524, 0.5302, 0.8917], ["Si", 0.4465, 0.0606, 0.7992], ["N", 0.7769, 0.5198, 0.7734], ["Si", 0.9338, 0.5393, 0.7887], ["Si", 0.4869, 0.3348, 0.7085], ["Si", 0.299, 0.0129, 0.7429], ["O", 0.4962, 0.3126, 0.6752], ["Si", 0.3196, 0.8892, 0.6874], ["Si", 0.0971, 0.8914, 0.7959], ["Si", 0.4549, 0.5914, 0.7191], ["N", 0.4269, 0.8495, 0.9224], ["O", 0.9665, 0.4735, 0.7146], ["Si", 0.572, 0.1679, 0.8808], ["N", 0.6323, 0.1418, 0.9127], ["O", 0.1774, 0.7233, 0.6822], ["Si", 0.6107, 0.5425, 0.8541], ["O", 0.9944, 0.8378, 0.6706], ["N", 0.7467, 0.2587, 0.6768], ["Si", 0.9739, 0.8828, 0.7375], ["Si", 0.3587, 0.2987, 0.8816], ["Si", 0.592, 0.869, 0.6959], ["Si", 0.6642, 0.4134, 0.8004], ["N", 0.997, 0.2132, 0.9055], ["O", 0.1977, 0.3394, 0.9632], ["O", 0.7766, 0.0066, 0.8358], ["Si", 0.1661, 0.1817, 0.6365], ["O", 0.5982, 0.4874, 0.82], ["N", 0.0013, 0.3052, 0.8379], ["Si", 0.9635, 0.1514, 0.9386], ["O", 0.0017, 0.5451, 0.9655], ["N", 0.1044, 0.1498, 0.6705], ["Si", 0.7406, 0.2595, 0.94], ["O", 0.8203, 0.4208, 0.8157], ["N", 0.0158, 0.0397, 0.9571], ["O", 0.1938, 0.4689, 0.8783], ["Si", 0.1573, 0.605, 0.6472], ["Al", 0.1757, 0.0137, 0.9461], ["O", 0.843, 0.8965, 0.7513], ["N", 0.1327, 0.9485, 0.7596], ["Si", 0.2254, 0.7531, 0.8111], ["Si", 0.6677, 0.0787, 0.6572], ["N", 0.6057, 0.63, 0.7448], ["Si", 0.6503, 0.0433, 0.8425], ["O", 0.2087, 0.3904, 0.7889], ["O", 0.2341, 0.6855, 0.8416], ["N", 0.9905, 0.4767, 0.6298], ["N", 0.6626, 0.3484, 0.6282], ["N", 0.2718, 0.9429, 0.811], ["Al", 0.6536, 0.6548, 0.9472], ["O", 0.6875, 0.9143, 0.8956], ["N", 0.1275, 0.7597, 0.6302], ["O", 0.9368, 0.1406, 0.7905], ["O", 0.2651, 0.0068, 0.683], ["O", 0.7163, 0.2261, 0.7372], ["Si", 0.4829, 0.6466, 0.646], ["Si", 0.6701, 0.8045, 0.7567], ["Si", 0.1537, 0.5948, 0.8721], ["N", 0.7612, 0.0029, 0.6834], ["Si", 0.2501, 0.8317, 0.9239], ["N", 0.9228, 0.8954, 0.8814], ["O", 0.3246, 0.182, 0.9638], ["O", 0.6537, 0.2885, 0.9664], ["N", 0.3254, 0.6478, 0.6318], ["O", 0.6894, 0.8595, 0.7905], ["O", 0.1542, 0.316, 0.624], ["O", 0.2888, 0.8695, 0.7243], ["N", 0.6318, 0.8072, 0.9623], ["O", 0.0455, 0.0213, 0.6235], ["Si", 0.5045, 0.3445, 0.641], ["N", 0.5536, 0.8311, 0.7342], ["N", 0.5497, 0.2446, 0.7877], ["Si", 0.8307, 0.2899, 0.709], ["O", 0.7095, 0.4861, 0.8685], ["O", 0.6181, 0.7888, 0.6292], ["N", 0.2015, 0.9574, 0.9093], ["O", 0.9685, 0.924, 0.8074], ["N", 0.4401, 0.0105, 0.7635], ["Al", 0.3944, 0.8233, 0.7514], ["Si", 0.8983, 0.5791, 0.9439], ["Si", 0.2065, 0.5247, 0.7702], ["N", 0.0222, 0.4468, 0.7808], ["Si", 0.8464, 0.9793, 0.8058], ["N", 0.0242, 0.0072, 0.7121], ["O", 0.3993, 0.4197, 0.7129], ["O", 0.194, 0.7015, 0.899], ["Si", 0.5633, 0.1914, 0.7518], ["N", 0.8159, 0.4214, 0.9238], ["O", 0.4496, 0.455, 0.8669], ["Si", 0.8181, 0.3446, 0.6435], ["O", 0.8354, 0.6912, 0.6246], ["N", 0.5218, 0.9939, 0.8681], ["O", 0.6684, 0.7138, 0.8556], ["O", 0.3389, 0.3109, 0.916], ["O", 0.894, 0.5772, 0.668], ["N", 0.0493, 0.7099, 0.8003], ["Si", 0.9515, 0.1018, 0.6932], ["N", 0.8055, 0.6409, 0.9635], ["Si", 0.346, 0.3446, 0.9501], ["Si", 0.0907, 0.2914, 0.8757], ["Si", 0.1118, 0.4406, 0.7076], ["O", 0.1567, 0.4906, 0.6748], ["N", 0.9546, 0.69, 0.9142], ["O", 0.2, 0.2292, 0.8665], ["Si", 0.039, 0.3094, 0.8014], ["N", 0.8088, 0.1824, 0.6311], ["N", 0.8421, 0.1857, 0.9578], ["N", 0.3354, 0.2027, 0.6284], ["O", 0.3402, 0.685, 0.9675], ["N", 0.493, 0.4879, 0.9626], ["Si", 0.1083, 0.9994, 0.6817], ["N", 0.2566, 0.5397, 0.7329], ["O", 0.5179, 0.9831, 0.9688], ["Si", 0.4858, 0.8268, 0.9551], ["O", 0.5676, 0.0298, 0.8127], ["N", 0.1964, 0.8567, 0.9592], ["N", 0.2989, 0.7034, 0.7822], ["Si", 0.7366, 0.5774, 0.7415], ["N", 0.9722, 0.5134, 0.8659], ["O", 0.5341, 0.0143, 0.6305], ["N", 0.9066, 0.7039, 0.7284], ["O", 0.6537, 0.4325, 0.7211], ["N", 0.4251, 0.1828, 0.7301], ["N", 0.497, 0.5007, 0.6314], ["Al", 0.9855, 0.643, 0.6999], ["Si", 0.0238, 0.8532, 0.8999], ["Si", 0.9647, 0.7167, 0.6457], ["O", 0.4542, 0.2167, 0.8752], ["Si", 0.744, 0.8006, 0.8867], ["Si", 0.8885, 0.3711, 0.8452], ["N", 0.5095, 0.6838, 0.6851]]}, "definitions": "The barrier for holes is the channel's valence edge less the insulator's, and that for electrons is the insulator's conduction edge less the channel's. By our own rule, the glass's valence edge passes over one filled level for every 20 anions, which in oxides usually puts it 0.2 to 0.7 eV under the highest, and with nitrogen can put it further. Its conduction edge passes over up to as many empty levels that are spread over fewer than ten atoms.", "run_times": ["r²SCAN and HSE06 on the channel's crystal (8 atoms): 8 s on 16 vCPUs (Intel Xeon).", "melt, quench and vibrations of the glass with PET-MAD, 6 runs (128 atoms): 2,176 to 3,354 s each on 4 vCPUs (AMD EPYC).", "r²SCAN relaxation of the glass in the DFT code, 6 runs (128 atoms): 141 to 323 s each on 16 vCPUs (Intel Xeon).", "levels of the glass in the DFT code, once with HSE06 and twice with dielectric-dependent PBE0, 6 runs (128 atoms): 265 to 355 s each on 16 vCPUs (Intel Xeon).", "melt and quench of the insulator on the channel with PET-MAD, 10 runs (303 atoms): 710 to 3,395 s each on 16 vCPUs (AMD EPYC, Intel Xeon).", "r²SCAN relaxation of the stack in the DFT code, 10 runs (399 atoms): 198 to 511 s each on 16 vCPUs (Intel Xeon)."]}